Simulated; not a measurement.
{"formula": "RbPrS2", "space_group": "R-3m", "property": "orbital make-up of the electronic states", "method": {"name": "r²SCAN+rVV10, with Löwdin's projections of the states", "program": "our DFT code", "known_error": "In our tests on 61 crystals, our DFT code and VASP agreed within 0.05 eV on a centre and 1 point on a share nine times in ten, but another choice of orbitals often changes a share by 10 to 60% of itself, and typically moves a centre by 0.1 eV, or by 0.3 for an early metal's d and 0.7 for a metal's p."}, "notes": ["Our DFT code projects the states on free atoms' orbitals, made orthogonal by Löwdin's method, and our own script averages over energy, so counts and shares are approximate.", "A shell's centre is the mean energy of the middle 80% of its filled states, over all its element's atoms, and its marks are the means around their 10% and 90% points. Its count includes its share of the bonds, so a formally empty shell has one too.", "Energies are from the valence-band top, and states are counted down to −17 eV. A shell may have gaps between its marks, so its centre is a mean and needn't be a level. Weight in a distant band can pull a mark far out, and the centre too.", "The shares of the highest filled and the lowest empty state are means over any states that are degenerate with them. Those within 0.3 eV can differ, since a flatter band nearby can outweigh that state.", "The rest of the states lies in shells that aren't named, such as most elements' outer s, or in no orbital, as between the atoms. Most metals' empty p shells aren't projected on, so their neighbours' counts and shares take in part of that weight.", "The d shell of Pr is wide enough to take in part of the neighbours' states, so its weight in the filled states can be too high.", "These states are calculated without spin–orbit coupling, which would split Rb 4p.", "The remaining notes are on the crystal's structure and ground state.", "Pr is calculated as trivalent, with its 4f electrons held in the core, so their moment and levels are left out. Its PAW file is pslibrary's, regenerated with an added f projector that was set by agreement with VASP.", "The gap in r²SCAN+rVV10 is usually too narrow, but the 4f levels that are left out, above all Pr's and Tb's, can really lie inside a wide gap, and make the real one narrower still."], "values": {"filled_shells": {"Rb 4p": {"electrons_per_atom": 6.0, "centre_eV": -9.88, "lower_mark_eV": -10.4, "upper_mark_eV": -9.7}, "Pr 5d": {"electrons_per_atom": 1.8, "centre_eV": null, "lower_mark_eV": null, "upper_mark_eV": -0.9}, "S 3p": {"electrons_per_atom": 4.9, "centre_eV": -1.16, "lower_mark_eV": -2.0, "upper_mark_eV": -0.4}}, "shares_within_0.3_eV_of_the_valence_band_top_percent": {"S 3p": 95, "Pr 5d": 2, "the rest": 3}, "shares_within_0.3_eV_of_the_conduction_band_bottom_percent": {"Pr 5d": 74, "S 3p": 9, "the rest": 17}, "shares_of_the_highest_filled_state_percent": {"S 3p": 98, "the rest": 2}, "shares_of_the_lowest_empty_state_percent": {"Pr 5d": 75, "S 3p": 7, "the rest": 18}}, "structure": {"cell": {"a": 4.229, "c": 22.899}, "sites": [["Rb", "3a", 0, 0, 0], ["Pr", "3b", 0, 0, 0.5], ["S", "6c", 0, 0, 0.2339]], "relaxed_in": "r²SCAN+rVV10", "starting_structure": "a measured one from the Crystallography Open Database"}, "ground_state": {"method": "r²SCAN+rVV10", "program": "our DFT code", "energy_above_hull_meV_per_atom": 0, "magnetic_order_without_4f_moments": "none"}, "notes_on_the_results": {"notes": ["Part of Pr 5d lies far down, among the s bands, which pull its lower mark down to −10.3 eV, and can pull its centre too, which comes out at −2.35 eV, so neither is given as a value.", "The highest energy at which Rb 4p holds most of the states is −9.41 eV, and the next band begins 6.80 eV above that."]}, "run_times": {"this_property": ["Our DFT code, r²SCAN+rVV10 single point with density of states (4 atoms, 7×7×7 k-mesh, 15×15×15 k-mesh for the density of states): 8 s on 16 vCPUs (AMD EPYC)."]}}